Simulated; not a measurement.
{"formula": "C28H32ClCuN8S4", "space_group": "I-4", "property": "band gap under pressure", "method": {"name": "r²SCAN+rVV10, from cells of slightly less and more volume with the shape and atoms relaxed, at 0 K", "program": "dft", "known_error": "In our tests of r²SCAN on nine mostly stiff crystals without moments, the gap's dE/d ln V was on average 1.0 eV from the measured one and its dE/dP 7 meV per GPa, though a soft crystal's error per GPa can be many times that."}, "notes": ["Its molecules, chains or layers are only weakly bound to one another, so the modulus, and any slope per GPa, is rough.", "The remaining notes are on the crystal's structure and ground state.", "r²SCAN+rVV10 puts Cu's and Ag's filled d levels too high, so such a compound's gap is typically 0.6 to 1.1 eV too narrow, and can close."], "caution": "Some of these results are doubtful; see the notes after them.", "structure": {"cell": {"a": 11.252, "c": 12.673}, "sites": [["N", "8g", 0.0558, 0.1465, 0.7885], ["N", "8g", 0.1337, 0.7414, 0.2421], ["H", "8g", 0.0134, 0.8908, 0.8292], ["H", "8g", 0.0481, 0.628, 0.4348], ["H", "8g", 0.0551, 0.6152, 0.9523], ["H", "8g", 0.0907, 0.6624, 0.2309], ["H", "8g", 0.1153, 0.9094, 0.6567], ["H", "8g", 0.1674, 0.8041, 0.4926], ["H", "8g", 0.1915, 0.7472, 0.3028], ["H", "8g", 0.1576, 0.3481, 0.7187], ["Cu", "2a", 0, 0, 0], ["C", "8g", 0.0278, 0.6736, 0.508], ["C", "8g", 0.0276, 0.2101, 0.6955], ["C", "8g", 0.0658, 0.8311, 0.6329], ["C", "8g", 0.0642, 0.3679, 0.5716], ["C", "8g", 0.094, 0.7718, 0.54], ["C", "8g", 0.1002, 0.8368, 0.1885], ["C", "8g", 0.0905, 0.3118, 0.6664], ["S", "8g", 0.0054, 0.1755, 0.0914], ["Cl", "2c", 0, 0.5, 0.25]], "relaxed_in": "r²SCAN+rVV10", "starting_structure": "a measured one from the Crystallography Open Database"}, "values": {"gap_slope_with_pressure_meV_per_GPa": -39.0, "gap_slope_with_log_volume_eV": 0.41, "least_direct_gap_slope_with_log_volume_eV": 0.37, "hydrostatic_bulk_modulus_GPa": 10.4}, "ground_state": {"method": "r²SCAN+rVV10", "program": "dft", "energy_above_hull_meV_per_atom": 162, "band_gap_eV": 2.72, "magnetic_order": "none"}, "notes_on_the_results": {"notes": ["With 2% less and more volume (steps of 0.02 in ln V), and the shape and atoms relaxed, the pressure changes by +0.22 and −0.19 GPa, which is a bulk modulus of 10.4 GPa. Each 1% of volume changes a by 0.40% and c by 0.19%.", "The r²SCAN+rVV10 gap changes by −7 meV when squeezed and by +9 meV when stretched, so dE/d ln V is 0.41 eV and dE/dP is −39.0 meV per GPa.", "The least direct gap changes by −7 meV when squeezed and by +8 meV when stretched, so its dE/d ln V is 0.37 eV and its dE/dP is −35.8 meV per GPa.", "Its elastic constants didn't settle whether the structure is mechanically stable, and these results are for it with its symmetry kept.", "A slope of under 1 eV in the volume is within the method's error, so even its sign is unsure.", "The remaining notes are on the crystal's structure and ground state.", "Its volume ends 5% smaller than in the measured structure from which it began. The calculation leaves out thermal and zero-point expansion."]}, "run_times": {"this_property": ["r²SCAN+rVV10 relaxation in a fixed cell, 5 runs (74 atoms, 4×4×4 k-mesh): from 50 s (2 steps) to 2.5 min (10 steps) on 16 vCPUs (Intel Xeon), summing to 8.3 min.", "r²SCAN+rVV10 single point with band energies, 3 runs (74 atoms, 16 k-points, bands at 32 k-points): 33 to 61 s each on 16 vCPUs (Intel Xeon), summing to 2.4 min.", "Together these used 2.9 vCPU-hours."]}}